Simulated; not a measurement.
{"formula": "Sr2CrN3", "space_group": "Cmcm", "property": "plasma frequency and Fermi velocity", "method": {"name": "r²SCAN", "program": "The DFT code and BoltzTraP2 26.3.1", "known_error": "In our tests on 28 metals, its plasma frequencies missed the measured ones by 13% in the median and were mostly too high, most of all in the magnets Fe and FeSn, at 1.7 and 2.6 times the measured."}, "notes": ["BoltzTraP2 interpolated the bands from 453 irreducible k-points. The sums over the Fermi surface are at 300 K, without spin–orbit coupling. The plasma frequency is Drude's, unscreened. All electrons are taken to have one mean free path λ, which isn't calculated. Correlations that make electrons heavier are left out.", "These are the figures of the magnetic order that is given, and can change much with that order."], "caution": "The crystal's structure or ground state is in some doubt; see the notes after the results.", "values": {"plasma_frequency_eV": 2.16, "rms_fermi_velocity_1e5_m_per_s": 2.97, "resistivity_times_mean_free_path_1e-16_ohm_m2": 35.0, "lowest_plasma_frequency_eV": 0.89, "highest_plasma_frequency_eV": 3.31, "resistivity_times_mean_free_path_along_best_axis_1e-16_ohm_m2": 16.5, "resistivity_times_mean_free_path_along_worst_axis_1e-16_ohm_m2": 153, "spin_polarisation_of_current_percent": 6}, "structure": {"cell": {"a": 11.424, "b": 6.155, "c": 5.549}, "sites": [["Sr", "8g", 0.1472, 0.2638, 0.25], ["Cr", "4c", 0, 0.8155, 0.25], ["N", "4a", 0, 0, 0], ["N", "8g", 0.1323, 0.6754, 0.25]], "relaxed_in": "r²SCAN", "starting_structure": "a guess, made by putting other elements into another crystal's structure, and relaxing or resizing it with learned potentials"}, "ground_state": {"method": "r²SCAN", "program": "dft", "energy_above_hull_meV_per_atom": 104, "magnetic_order": "ferromagnetic", "kind_of_order_is_decided_in_this_method": false}, "notes_on_the_results": {"notes": ["The plasma frequency is 3.31 eV along c, 1.49 along b and 0.89 along a, with a root mean square of 2.16.", "The resistivity times λ is 16.5 × 10⁻¹⁶ Ω m² along c, 54.1 along b and 153 along a, with a harmonic mean of 35.0.", "The mean plasma frequency is 1.57 eV for the majority spin and 1.48 eV for the minority spin, which add in squares. In these sums the two spins have 0.26 and 0.06 states per eV and atom, with root-mean-square velocities of 2.41 and 4.60 × 10⁵ m/s. With one relaxation time, the current's spin polarisation is 6%, in favour of the majority spin.", "The remaining notes are on the crystal's structure and ground state.", "The crystal lies 104 meV per atom above another structure of this formula, a measured one (COD 7012865) in space group P-1.", "The magnetic order is undecided, since the lowest states are too close to rank with confidence. DFT often gives a metal weak moments that the real one lacks, so this one's may not be real."]}, "run_times": {"this_property": ["r²SCAN single point with band energies, 5 runs (12 atoms, 512 k-points, spin-polarised): from 14 s (bands at 190 k-points) to 45 s (bands at 320 k-points) on 16 vCPUs, summing to 2.2 min.", "BoltzTraP2, band interpolation and Boltzmann transport, 3 runs (12 atoms, 7 bands): from 3 s (72 irreducible k-points) to 4 s (453 irreducible k-points) on 4 vCPUs (Intel Xeon), summing to 11 s.", "Together these used 36 vCPU-minutes."]}}